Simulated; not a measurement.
{"conductor": "CoSi2 (fluorite)", "space_group": "Fm-3m (225)", "shape": "a free-standing (111) film with both faces ending in Si that, as cut, lies 0.77 Å above the next layer, of Co", "atoms_in_the_bare_cut's_repeat": "Co16Si32", "nominal_thickness_nm_at_r²SCAN's_lattice": 4.91, "series": ["The (111) films of CoSi2 (fluorite) with both faces ending in Si that, as cut, lies 0.77 Å above the next layer, of Co"], "about": "The ballistic conductance counts the channels that are open along the current, with the atoms at rest. It's the most that this perfect periodic structure could pass, with ideal contacts, and isn't a resistivity: a real line conducts far less once it's longer than a mean free path, and roughness can scatter its surface's states most.", "method": "Plane-wave PAW DFT in VASP, in r²SCAN, PBEsol and RPBE, at 450 eV, with the datasets Si and Co, about 15 Å of vacuum and no dipole correction. The structure is r²SCAN's, and in PBEsol and RPBE it's scaled evenly to that method's own bulk volume, without being relaxed again. The self-consistent run, which gives the work function, has a Gaussian smearing of 0.06 eV, and k-points that span 60 Å or more. In its fixed potential we took the bands and their slopes at 61 k-points in r²SCAN. Our own script then continued each level linearly across its cell of that mesh, found the chemical potential at 300 K, and averaged the number of open channels over the electrons' energies. The bulk's values are calculated likewise, along the same direction. The nominal thickness is that of a layer that holds the conductor's atoms at the bulk's mean volume for an atom. The excess energy is at 0 K, over as much of the bulk crystal as its atoms make. 1 fΩ m² is 10⁻¹⁵ Ω m², and one quantum is 77.5 µS.", "structure_found_by": "It's a flat cut through the crystal. It keeps r²SCAN's bulk lattice along its plane, in the shortest repeat. PBEsol relaxed all its atoms, both as cut and from a shaken start with no symmetry. The shaken one ended no lower, to within 13 meV, so r²SCAN then relaxed the other. Longer repeats and other packings weren't searched, so it needn't be the lowest form, and a real film might reconstruct or break up. r²SCAN's relaxation has 0.1 eV of smearing, and k-points that span 40 Å or more. With those it also tried a start with parallel moments and one with mixed signs. No moment of 0.1 μB stayed that lowers the cell by 3 meV, so the final runs start with no spin.", "tests": "Our sums gave free electrons' exact conductance within 1% in one, two and three dimensions, but they can miscount at a node or a small gap, usually upwards, unless the mesh there is very fine. Several metals' bulk conductances are within about 1% of those that a second code, our DFT code, gave by another method, and CoSi's and CuAl2's within 3%. A finer mesh moved most tested bulks' by at most about 1%. In seven films, of Cu, Ru, Mo, NiAl, MoP, CoSi and NbAs, a cutoff of 600 eV, 5 Å more vacuum, denser k-points or a finer mesh for the bands moved r²SCAN's conductance by at most 1.1%, its excess energy by 0.4% and its work function by 0.03 eV (0.7%). ", "lab_check": "The conductance hasn't been checked against measurements. The work functions missed our check, on 24 clean faces of ten elements, in films of 1.5 nm or more, against Derry, Kern and Worth's recommended values (as arXiv:1902.07811 quotes them). On average r²SCAN's were 0.28 eV (5.9%) off, PBEsol's 0.20 eV (4.2%) and RPBE's 0.41 eV (8.7%), mostly too low, where our mark was 5%. Their changes between faces were 38 to 43% off, against a mark of 35%, though about 89% had the right sign.", "results": {"r²SCAN": {"ballistic_conductance_along": {"[10-1]": {"in_quanta_of_2e2_over_h_per_nm_of_width": 47.3, "per_area_of_the_cross_section_per_fOhm_m2": 0.746, "the_bulk's_per_fOhm_m2": 0.799, "over_the_bulk's": 0.934, "quanta_with_the_chemical_potential_shifted_by_eV": {"-0.2": 52.0, "-0.1": 49.5, "+0.1": 44.9, "+0.2": 41.9}, "conductivity_over_the_bulk's_if_all_states_had_one_lifetime": 0.781}, "[1-21]": {"in_quanta_of_2e2_over_h_per_nm_of_width": 47.7, "per_area_of_the_cross_section_per_fOhm_m2": 0.753, "the_bulk's_per_fOhm_m2": 0.812, "over_the_bulk's": 0.928, "quanta_with_the_chemical_potential_shifted_by_eV": {"-0.2": 51.9, "-0.1": 49.6, "+0.1": 45.2, "+0.2": 42.4}, "conductivity_over_the_bulk's_if_all_states_had_one_lifetime": 0.781}}, "density_of_states_at_the_chemical_potential_per_eV_and_atom_of_the_conductor": 0.378, "the_bulk's_density_of_states": 0.32, "work_function_eV": 5.23, "excess_energy_eV_per_atom": 0.054, "excess_energy_per_nominal_surface_J_m2": 1.7}, "PBEsol": {"lengths_scaled_by": 0.9999, "ballistic_conductance_along": {"[10-1]": {"in_quanta_of_2e2_over_h_per_nm_of_width": 47.2, "per_area_of_the_cross_section_per_fOhm_m2": 0.744, "the_bulk's_per_fOhm_m2": 0.804, "over_the_bulk's": 0.926, "quanta_with_the_chemical_potential_shifted_by_eV": {"-0.2": 51.9, "-0.1": 49.2, "+0.1": 44.5, "+0.2": 41.8}, "conductivity_over_the_bulk's_if_all_states_had_one_lifetime": 0.761}, "[1-21]": {"in_quanta_of_2e2_over_h_per_nm_of_width": 47.7, "per_area_of_the_cross_section_per_fOhm_m2": 0.753, "the_bulk's_per_fOhm_m2": 0.819, "over_the_bulk's": 0.919, "quanta_with_the_chemical_potential_shifted_by_eV": {"-0.2": 51.6, "-0.1": 49.2, "+0.1": 45.0, "+0.2": 42.4}, "conductivity_over_the_bulk's_if_all_states_had_one_lifetime": 0.761}}, "density_of_states_at_the_chemical_potential_per_eV_and_atom_of_the_conductor": 0.395, "the_bulk's_density_of_states": 0.337, "work_function_eV": 5.13, "excess_energy_eV_per_atom": 0.055, "excess_energy_per_nominal_surface_J_m2": 1.73}, "RPBE": {"lengths_scaled_by": 1.0134, "ballistic_conductance_along": {"[10-1]": {"in_quanta_of_2e2_over_h_per_nm_of_width": 46.3, "per_area_of_the_cross_section_per_fOhm_m2": 0.722, "the_bulk's_per_fOhm_m2": 0.783, "over_the_bulk's": 0.922, "quanta_with_the_chemical_potential_shifted_by_eV": {"-0.2": 51.7, "-0.1": 49.0, "+0.1": 43.9, "+0.2": 41.2}, "conductivity_over_the_bulk's_if_all_states_had_one_lifetime": 0.762}, "[1-21]": {"in_quanta_of_2e2_over_h_per_nm_of_width": 46.8, "per_area_of_the_cross_section_per_fOhm_m2": 0.728, "the_bulk's_per_fOhm_m2": 0.798, "over_the_bulk's": 0.913, "quanta_with_the_chemical_potential_shifted_by_eV": {"-0.2": 51.4, "-0.1": 48.9, "+0.1": 44.3, "+0.2": 41.8}, "conductivity_over_the_bulk's_if_all_states_had_one_lifetime": 0.762}}, "density_of_states_at_the_chemical_potential_per_eV_and_atom_of_the_conductor": 0.41, "the_bulk's_density_of_states": 0.354, "work_function_eV": 4.99, "excess_energy_eV_per_atom": 0.043, "excess_energy_per_nominal_surface_J_m2": 1.33}}, "agreement_on_the_conductance_per_area": {"[10-1]": {"range_across_methods_as_percent_of_their_mean": 3, "it_is": "below the bulk's in every method"}, "[1-21]": {"range_across_methods_as_percent_of_their_mean": 3, "it_is": "below the bulk's in every method"}}, "inside_the_film": {"about": "In r²SCAN. The shares of the conductance along [10-1] weigh each state by its projections on the atoms' spheres, which favour d orbitals.", "layers": 48, "spacings_of_the_top_layers_in_the_bulk_and_here_A": [[0.767, 0.649], [0.767, 0.77], [1.534, 1.516]], "percent_of_the_conductance_by_layer_from_the_top": [["Si", 1.2], ["Co", 6.2], ["Si", 0.8], ["Si", 0.7], ["Co", 4.9], ["Si", 0.7], ["Si", 0.7], ["Co", 4.9], ["Si", 0.6], ["Si", 0.6], ["Co", 4.6], ["Si", 0.6], ["Si", 0.6], ["Co", 4.5], ["Si", 0.6], ["Si", 0.6], ["Co", 4.7], ["Si", 0.6], ["Si", 0.6], ["Co", 4.6], ["Si", 0.6], ["Si", 0.6], ["Co", 4.7], ["Si", 0.6], ["Si", 0.6], ["Co", 4.7], ["Si", 0.6], ["Si", 0.6], ["Co", 4.6], ["Si", 0.6], ["Si", 0.6], ["Co", 4.7], ["Si", 0.6], ["Si", 0.6], ["Co", 4.5], ["Si", 0.6], ["Si", 0.6], ["Co", 4.6], ["Si", 0.6], ["Si", 0.6], ["Co", 4.9], ["Si", 0.7], ["Si", 0.7], ["Co", 4.9], ["Si", 0.7], ["Si", 0.8], ["Co", 6.2], ["Si", 1.2]], "surface_states": {"about": "States with over three quarters of their weight within 5 Å of the outermost atoms. We haven't tested which of them are topological.", "percent_of_the_conductance": 4, "percent_of_the_atoms_that_lie_there": 25}}, "structure_in_r²SCAN": {"repeat_A": [[3.757, 0.0, 0.0], [1.8785, 3.2536, 0.0]], "currents'_directions": {"[10-1]": [1.0, 0.0, 0.0], "[1-21]": [0.0, -1.0, 0.0]}, "atoms_A": [["Si", 3.757, 2.169, 7.595], ["Co", 1.878, 1.085, 8.244], ["Si", 0.0, 0.0, 9.014], ["Si", 1.878, 1.085, 10.53], ["Co", 0.0, 0.0, 11.313], ["Si", 3.757, 2.169, 12.069], ["Si", 0.0, 0.0, 13.615], ["Co", 3.757, 2.169, 14.37], ["Si", 1.878, 1.085, 15.131], ["Si", 3.757, 2.169, 16.672], ["Co", 1.878, 1.085, 17.434], ["Si", 0.0, 0.0, 18.208], ["Si", 1.878, 1.085, 19.738], ["Co", 0.0, 0.0, 20.51], ["Si", 3.757, 2.169, 21.274], ["Si", 0.0, 0.0, 22.813], ["Co", 3.757, 2.169, 23.578], ["Si", 1.878, 1.085, 24.345], ["Si", 3.757, 2.169, 25.882], ["Co", 1.878, 1.085, 26.647], ["Si", 0.0, 0.0, 27.416], ["Si", 1.878, 1.085, 28.95], ["Co", 0.0, 0.0, 29.717], ["Si", 3.757, 2.169, 30.481], ["Si", 0.0, 0.0, 32.019], ["Co", 3.757, 2.169, 32.783], ["Si", 1.878, 1.085, 33.55], ["Si", 3.757, 2.169, 35.084], ["Co", 1.878, 1.085, 35.853], ["Si", 0.0, 0.0, 36.618], ["Si", 1.878, 1.085, 38.155], ["Co", 0.0, 0.0, 38.922], ["Si", 3.757, 2.169, 39.687], ["Si", 0.0, 0.0, 41.226], ["Co", 3.757, 2.169, 41.99], ["Si", 1.878, 1.085, 42.762], ["Si", 3.757, 2.169, 44.292], ["Co", 1.878, 1.085, 45.066], ["Si", 0.0, 0.0, 45.828], ["Si", 1.878, 1.085, 47.369], ["Co", 0.0, 0.0, 48.13], ["Si", 3.757, 2.169, 48.885], ["Si", 0.0, 0.0, 50.431], ["Co", 3.757, 2.169, 51.187], ["Si", 1.878, 1.085, 51.97], ["Si", 3.757, 2.169, 53.486], ["Co", 1.878, 1.085, 54.256], ["Si", 0.0, 0.0, 54.905]]}, "run_times": ["r²SCAN relaxation of a bulk crystal, in VASP, 2 runs (3 atoms): 20 to 49 s each on 16 vCPUs (AMD EPYC).", "r²SCAN bands of a bulk crystal, in VASP (3 atoms): 301 s on 32 vCPUs (AMD EPYC).", "PBEsol relaxation of a bulk crystal, in VASP, 2 runs (3 atoms): 12 to 26 s each on 16 vCPUs (AMD EPYC).", "PBEsol bands of a bulk crystal, in VASP (3 atoms): 138 s on 32 vCPUs (AMD EPYC).", "RPBE relaxation of a bulk crystal, in VASP, 2 runs (3 atoms): 9 to 20 s each on 16 vCPUs (AMD EPYC).", "RPBE bands of a bulk crystal, in VASP (3 atoms): 169 s on 32 vCPUs (AMD EPYC).", "PBEsol relaxation of a film, in VASP, 2 runs (48 atoms): 1,084 to 4,501 s each on 32 vCPUs (AMD EPYC).", "r²SCAN relaxation of a film, in VASP (48 atoms): 2,524 s on 32 vCPUs (AMD EPYC).", "r²SCAN single point of a film, in VASP, 2 runs (48 atoms): 4,364 to 6,198 s each on 32 vCPUs (AMD EPYC).", "r²SCAN bands of a film, in VASP (48 atoms): 3,807 s on 32 vCPUs (AMD EPYC).", "r²SCAN single point of a bulk crystal, in VASP (3 atoms): 129 s on 16 vCPUs (AMD EPYC).", "PBEsol bands of a film, in VASP (48 atoms): 4,629 s on 32 vCPUs (Intel Xeon).", "PBEsol single point of a bulk crystal, in VASP (3 atoms): 29 s on 16 vCPUs (AMD EPYC).", "RPBE bands of a film, in VASP (48 atoms): 2,105 s on 32 vCPUs (AMD EPYC).", "RPBE single point of a bulk crystal, in VASP (3 atoms): 45 s on 16 vCPUs (AMD EPYC)."]}